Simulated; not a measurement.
{"formula": "Mg3ZnGa3", "space_group": "C2/m", "property": "electric field gradients and quadrupole couplings", "method": {"name": "r²SCAN", "program": "dft", "known_error": "In our tests on 74 crystals, 83 quadrupole couplings of various elements lay typically 10% from the measured ones, and within 25% four times in five, though small ones can be far off."}, "notes": ["The gradients are for atoms at rest. Vzz is the tensor's principal value of largest size. A coupling is the size of eQVzz/h, for the isotope's tabulated quadrupole moment Q (Stone, IAEA, INDC(NDS)-0833, 2021). A site's number counts its element's sites in the structure's order."], "caution": "Some of these results are doubtful; see the notes after them.", "structure": {"cell": {"a": 9.743, "b": 4.146, "c": 13.777, "beta": 107.99}, "sites": [["Mg", "4i", 0.0215, 0, 0.3737], ["Mg", "4i", 0.1063, 0, 0.9245], ["Mg", "4i", 0.2334, 0, 0.2264], ["Zn", "4i", 0.2669, 0, 0.6172], ["Ga", "4i", 0.3642, 0, 0.4559], ["Ga", "4i", 0.3878, 0, 0.9233], ["Ga", "4i", 0.4836, 0, 0.7728]], "relaxed_in": "r²SCAN", "starting_structure": "a calculated one from the Alexandria database"}, "values": {"sites": {"Mg1": {"Vzz_1e21_V_per_m2": 0.82, "asymmetry": 0.48, "isotope": "25Mg", "quadrupole_coupling_size_MHz": 3.93, "highest_NQR_line_MHz": 1.13}, "Mg2": {"Vzz_1e21_V_per_m2": -0.72, "asymmetry": 0.04, "isotope": "25Mg", "quadrupole_coupling_size_MHz": 3.44, "highest_NQR_line_MHz": 1.03}, "Mg3": {"Vzz_1e21_V_per_m2": -0.76, "asymmetry": 0.14, "isotope": "25Mg", "quadrupole_coupling_size_MHz": 3.63, "highest_NQR_line_MHz": 1.09}, "Zn": {"Vzz_1e21_V_per_m2": 3.65, "asymmetry": 0.3, "isotope": "67Zn", "quadrupole_coupling_size_MHz": 10.8, "highest_NQR_line_MHz": 3.17}, "Ga1": {"Vzz_1e21_V_per_m2": 5.35, "asymmetry": 0.11, "Vzz_axis": "at 86° to its shortest bond (to Zn)", "isotope": "69Ga", "quadrupole_coupling_size_MHz": 22.1, "highest_NQR_line_MHz": 11.1}, "Ga2": {"Vzz_1e21_V_per_m2": 3.3, "asymmetry": 0.64, "Vzz_axis": "along b", "isotope": "69Ga", "quadrupole_coupling_size_MHz": 13.6, "highest_NQR_line_MHz": 7.27}, "Ga3": {"Vzz_1e21_V_per_m2": 3.61, "asymmetry": 0.34, "Vzz_axis": "along b", "isotope": "69Ga", "quadrupole_coupling_size_MHz": 14.9, "highest_NQR_line_MHz": 7.6}}}, "ground_state": {"method": "r²SCAN", "program": "dft", "energy_above_hull_meV_per_atom": 26, "magnetic_order": "none"}, "notes_on_the_results": {"notes": ["At Ga3, a coarser mesh of k-points changes the gradient by 6%.", "By Löwdin's projections, Ga1's p orbital along the axis of Vzz holds 0.96 electrons, and the two across it 1.09 each on average; Ga2's p orbital along the axis of Vzz holds 1.07 electrons, and the two across it 0.98 each on average; Ga3's p orbital along the axis of Vzz holds 1.12 electrons, and the two across it 1.08 each on average. These counts move charge from anions to cations, so they compare only between sites with like neighbours, and to about 0.03 electron. In our tests an imbalance of under 0.2 electron followed the gradient poorly.", "At Mg1, Mg2, Mg3 and Zn, a coarser mesh of k-points may change the gradient by up to a quarter, or by 0.04 × 10²¹ V/m² where it is small."]}, "run_times": {"this_property": ["r²SCAN single point with electric field gradients, 2 runs (14 atoms): 14 s (400 k-points) and 29 s (800 k-points) on 16 vCPUs (AMD EPYC).", "r²SCAN single point (14 atoms, 400 k-points): 26 s on 16 vCPUs (AMD EPYC).", "Together these used 18 vCPU-minutes."]}}